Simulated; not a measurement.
{"formula": "YPu2F8", "space_group": "C2/m", "property": "relaxed structure and formation energy", "method": {"name": "r²SCAN+U (U = 1 eV on Pu)", "program": "dft", "known_error": "On 18 oxides and halides of Np and Pu in our tests, each left out of the fit of its elements' energies, it missed measured formation enthalpies by 0.04 eV per atom on average, but, partly against estimated enthalpies, it put some halides 0.05 to 0.27 too low."}, "notes": ["A learned potential took the relaxation's first steps, and DFT finished it. No distortion of lower symmetry was looked for, except any that an order of spins or orbitals brings, so the crystal may be unstable against one.", "The values with spin–orbit coupling rest on a further run, with no atom moved and the spins started along c. All the others leave it out.", "The hull is built from a list of measured and predicted phases of these elements, in the same method. Most of those were relaxed by a learned potential and then loosely by DFT, which in a few left the potential's cell as it was.", "The energies of the metals with a U, and of O₂, F₂ and Cl₂, each have a shift that is fitted to measured formation enthalpies.", "The density takes Pu's mass number as 244.", "The states at the Fermi level are averaged over about 0.1 eV.", "A label such as F1 counts that element's sites, in the structure's order.", "The formation energy is relative to hcp Y (ferromagnetic in r²SCAN, unlike the real metal; the moments lower that metal by about 40 meV per Y atom), Pu's fitted energy and F₂'s fitted energy.", "Our list of phases has no other structure of this formula, so none was compared.", "The moments on plutonium are the spins alone, without the orbital moment, which opposes the spin and is usually as large or larger. The real moments on plutonium, and their order, may be quite different, and in many such metals they vanish. With five 5f electrons plutonium's real moment is about 1 μB at most, and with six it is zero, so a larger spin here doesn't mean a larger real moment.", "Plutonium has no stable isotope, so this crystal is radioactive.", "The formation energy isn't corrected for spin–orbit coupling.", "r²SCAN+U can choose the wrong magnetic order, or give one to a crystal that really has none."], "caution": "Some of these results are doubtful; see the notes after them.", "structure": {"cell": {"a": 12.937, "b": 3.995, "c": 7.38, "beta": 102.61}, "sites": [["Y", "2a", 0, 0, 0], ["Pu", "4i", 0.2347, 0, 0.7332], ["F", "4i", 0.0548, 0, 0.7453], ["F", "4i", 0.1926, 0, 0.0734], ["F", "4i", 0.3069, 0, 0.4475], ["F", "4i", 0.4249, 0, 0.8687]], "relaxed_in": "r²SCAN+U (U = 1 eV on Pu)", "before_relaxation": {"source": "a calculated one from the Alexandria database", "space_group": "C2/m", "cell": {"a": 13.033, "b": 4.04, "c": 7.404, "beta": 101.09}, "sites": [["Y", "2a", 0, 0, 0], ["Pu", "4i", 0.2382, 0, 0.7352], ["F", "4i", 0.0599, 0, 0.745], ["F", "4i", 0.1909, 0, 0.0727], ["F", "4i", 0.3024, 0, 0.4409], ["F", "4i", 0.4264, 0, 0.8673]]}}, "values": {"formation_energy_eV_per_atom": -4.083, "energy_above_hull_meV_per_atom": 117, "band_gap_eV": 0.0, "states_at_fermi_level_per_eV_per_atom": 0.64, "unenhanced_sommerfeld_coefficient_mJ_per_K2_per_mol_of_atoms": 1.5, "density_g_per_cm3": 6.5, "volume_Å3_per_atom": 16.92, "magnetic_order": "ferromagnetic", "kind_of_order_is_decided_in_this_method": false, "net_moment_μB_per_formula_unit": 11.0, "band_gap_with_spin_orbit_eV": 0.0, "states_at_fermi_level_with_spin_orbit_per_eV_per_atom": 0.72, "dimensions_of_bonding": 3, "is_polar": false, "nearest_neighbours_Å": {"Y–F": 2.15, "Pu–F": 2.35}, "neighbours": {"Y": "8 F (2 at 2.15, 4 at 2.34 and 2 at 2.43 Å) [distorted YF₈ cube]", "Pu": "8 F at 2.35 to 2.68 Å [distorted PuF₈ cube]", "F1": "1 Y at 2.15 Å and 1 Pu at 2.35 Å", "F2": "1 Y at 2.43 Å and 3 Pu (2 at 2.52 and 1 at 2.68 Å)", "F3": "3 Pu (2 at 2.40 and 1 at 2.49 Å)", "F4": "2 Y at 2.34 Å and 1 Pu at 2.45 Å"}, "shortest_distances_of_other_pairs_Å": {"Y–Pu": 3.96, "Y–Y": 4.0, "Pu–Pu": 4.0}, "lowest_mixture_of_other_formulas": [{"formula": "PuF3", "space_group": "P6_3cm", "share_of_atoms": 0.606, "formation_energy_eV_per_atom": -4.229, "structure_is_by_analogy": true}, {"formula": "YF3", "space_group": "Pnma", "share_of_atoms": 0.364, "formation_energy_eV_per_atom": -4.502, "structure_is_from": "the Materials Project"}, {"formula": "Pu", "share_of_atoms": 0.03}], "energy_above_that_mixture_meV_per_atom": 117}, "notes_on_the_results": {"notes": ["Through its 8 F, Y shares edges with 2 Y and 6 Pu. Through its 8 F, Pu shares edges with 3 Y and 6 Pu.", "The lowest calculated mixture of competing phases rests on the fitted energy of Pu, with which that metal's compounds can be off by 1 eV for each of its atoms. Alloys and other metal-rich compounds of Pu are left out in r²SCAN+U, and one of them might lower the mixture.", "The magnetic order is undecided, since the lowest states are too close to rank with confidence.", "Occupations of the f shells' natural orbitals, out of 1 for each spin, with U = 1 eV on Pu: Pu, majority 1.00, 0.99 × 4, 0.50, 0.04 and minority 0.03, 0.02, 0.01 × 5. These 5f orbitals are found without spin–orbit coupling, which would mix them, so the real states are combinations of them.", "The electrons with a U may settle in several states, and this is the lowest that a search found in this cell.", "Its Fermi level lies about 0.1 eV above a gap of about 0.8 eV, with 1 electron between them for every 11 atoms, and about 0.2 eV below a gap of about 0.5 eV, with 1 hole between them for every 11 atoms.", "The crystal comes out as a metal with its U, which suits insulators: a U favours moments, and an order of charges or orbitals that would open a gap can be missed."]}, "run_times": {"relaxation_and_ground_state": ["The learned potential PET-OMat, first guess at the structure, which DFT may not use (11 atoms): 9 s on 4 vCPUs (AMD EPYC).", "r²SCAN+U single point, 10 runs (11 atoms, spin-polarised): from 25 s (60 k-points) to 78 s (108 k-points, light settings) on 4 vCPUs, summing to 9.1 min.", "r²SCAN+U single point, 13 runs (spin-polarised): from 16 s (22 atoms, 54 k-points, light settings) to 2.1 min (44 atoms, 30 k-points, light settings) on 16 vCPUs (Intel Xeon), summing to 12 min.", "r²SCAN+U search for the lowest filling of the orbitals, 2 runs (11 atoms, 16 k-points, spin-polarised, light settings): 20 to 50 s each on 4 vCPUs (Intel Xeon).", "r²SCAN+U relaxation (11 atoms, 200 k-points, spin-polarised, 7 steps): 2.9 min on 16 vCPUs (Intel Xeon).", "r²SCAN+U single point with band energies, 2 runs (11 atoms, 540 k-points, spin-polarised): 87 s (bands at 20 k-points) and 2.0 min (bands at 320 k-points) on 16 vCPUs (Intel Xeon).", "r²SCAN+U single point with density of states (11 atoms, 108 k-points, 864-point k-mesh for the density of states, spin-polarised): 43 s on 16 vCPUs (Intel Xeon).", "r²SCAN+U+SOC single point with density of states (11 atoms, 108 k-points, 864-point k-mesh for the density of states): 4.5 min on 16 vCPUs (Intel Xeon).", "Together these used 7.0 vCPU-hours."]}}